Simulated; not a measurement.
{"formula": "La4Bi2SbTe", "space_group": "P2/m", "property": "plasma frequency and Fermi velocity", "method": {"name": "r²SCAN+rVV10", "program": "The DFT code and BoltzTraP2 26.3.1", "known_error": "In our tests on 28 metals, its plasma frequencies missed the measured ones by 13% in the median and were mostly too high, most of all in the magnets Fe and FeSn, at 1.7 and 2.6 times the measured."}, "notes": ["BoltzTraP2 interpolated the bands from 1456 irreducible k-points. The sums over the Fermi surface are at 300 K, without spin–orbit coupling. The plasma frequency is Drude's, unscreened. All electrons are taken to have one mean free path λ, which isn't calculated. Correlations that make electrons heavier are left out."], "structure": {"cell": {"a": 8.028, "b": 4.642, "c": 8.036, "beta": 109.47}, "sites": [["La", "2m", 0.2522, 0, 0.7542], ["La", "2n", 0.2493, 0.5, 0.2459], ["Bi", "1a", 0, 0, 0], ["Bi", "1f", 0, 0.5, 0.5], ["Sb", "1e", 0.5, 0.5, 0], ["Te", "1g", 0.5, 0, 0.5]], "relaxed_in": "r²SCAN+rVV10", "starting_structure": "a calculated one from the Alexandria database"}, "values": {"plasma_frequency_eV": 3.02, "rms_fermi_velocity_1e5_m_per_s": 6.38, "resistivity_times_mean_free_path_1e-16_ohm_m2": 34.4, "lowest_plasma_frequency_eV": 2.99, "highest_plasma_frequency_eV": 3.04, "resistivity_times_mean_free_path_along_best_axis_1e-16_ohm_m2": 33.8, "resistivity_times_mean_free_path_along_worst_axis_1e-16_ohm_m2": 35.6}, "ground_state": {"method": "r²SCAN+rVV10", "program": "dft", "energy_above_hull_meV_per_atom": 4, "magnetic_order": "none"}, "notes_on_the_results": {"notes": ["The plasma frequency is 2.99 eV at 5° from [10−1] and 3.04 across that direction, with a root mean square of 3.02. On their own k-mesh, these sums have 0.30 states per eV and atom at the Fermi level.", "The resistivity times λ is 33.8 × 10⁻¹⁶ Ω m² at 2° from [101], 33.9 along b and 35.6 at 2° from [10−1], with a harmonic mean of 34.4."]}, "run_times": {"this_property": ["r²SCAN+rVV10 single point with band energies, 7 runs (8 atoms, 144 k-points): from 10 s (bands at 78 k-points) to 51 s (bands at 1,456 k-points) on 16 vCPUs (AMD EPYC), summing to 2.8 min.", "BoltzTraP2, band interpolation and Boltzmann transport, 4 runs (8 atoms, 3 bands): from 4 s (78 irreducible k-points) to 14 s (1,456 irreducible k-points) on 4 vCPUs (AMD EPYC), summing to 27 s.", "Together these used 46 vCPU-minutes."]}}